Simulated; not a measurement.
{"formula": "Ba2Au4Zn3Bi", "space_group": "P-4m2", "property": "plasma frequency and Fermi velocity", "method": {"name": "r²SCAN", "program": "The DFT code and BoltzTraP2 26.3.1", "known_error": "In our tests on 28 metals, its plasma frequencies missed the measured ones by 13% in the median and were mostly too high, most of all in the magnets Fe and FeSn, at 1.7 and 2.6 times the measured."}, "notes": ["BoltzTraP2 interpolated the bands from 550 irreducible k-points. The sums over the Fermi surface are at 300 K, without spin–orbit coupling. The plasma frequency is Drude's, unscreened. All electrons are taken to have one mean free path λ, which isn't calculated. Correlations that make electrons heavier are left out."], "values": {"plasma_frequency_eV": 3.56, "rms_fermi_velocity_1e5_m_per_s": 5.04, "resistivity_times_mean_free_path_1e-16_ohm_m2": 22.3, "lowest_plasma_frequency_eV": 2.44, "highest_plasma_frequency_eV": 4.0, "resistivity_times_mean_free_path_along_best_axis_1e-16_ohm_m2": 18.0, "resistivity_times_mean_free_path_along_worst_axis_1e-16_ohm_m2": 42.1}, "structure": {"cell": {"a": 4.735, "c": 10.769}, "sites": [["Ba", "2g", 0, 0.5, 0.2381], ["Au", "1a", 0, 0, 0], ["Au", "1b", 0.5, 0.5, 0], ["Au", "2g", 0, 0.5, 0.6533], ["Zn", "1c", 0.5, 0.5, 0.5], ["Zn", "2g", 0, 0.5, 0.892], ["Bi", "1d", 0, 0, 0.5]], "relaxed_in": "r²SCAN", "starting_structure": "a calculated one from the Alexandria database"}, "ground_state": {"method": "r²SCAN", "program": "dft", "energy_above_hull_meV_per_atom": 100, "magnetic_order": "none"}, "notes_on_the_results": {"notes": ["The plasma frequency is 4.00 eV in the ab plane and 2.44 along c, with a root mean square of 3.56. On their own k-mesh, these sums have 0.46 states per eV and atom at the Fermi level.", "The resistivity times λ is 18.0 × 10⁻¹⁶ Ω m² in the ab plane and 42.1 along c, with a harmonic mean of 22.3."]}, "run_times": {"this_property": ["r²SCAN single point with band energies (10 atoms, 196 k-points, bands at 40 k-points): 59 s on 4 vCPUs (Intel Xeon).", "r²SCAN single point with band energies, 6 runs (10 atoms, 196 k-points): from 26 s (bands at 228 k-points) to 74 s (bands at 320 k-points) on 16 vCPUs, summing to 4.9 min.", "BoltzTraP2, band interpolation and Boltzmann transport, 4 runs (10 atoms, 6 bands): from 4 s (40 irreducible k-points) to 6 s (550 irreducible k-points) on 4 vCPUs (AMD EPYC), summing to 20 s.", "Together these used 84 vCPU-minutes."]}}